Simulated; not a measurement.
{"material": "amorphous InGaZnO₄", "defect": "interstitial Mg", "method": "These results are calculated by density functional theory, in the hybrid HSE06 unless a key names another functional. The film is modelled by 6 periodic cells, with no surface, which were chosen from 8 for a low energy and a wide gap. First the learned potential PET-MAD-S 1.6 quenched them from the melt at about 60 K/ps, with springs to keep hot anions from pairing. r²SCAN then aged each by keeping whichever of over 100 local disturbances lowered it, and r²SCAN+rVV10 relaxed it to zero stress. Plain r²SCAN then relaxed its atoms once more. Each site is a random hollow of a cell. The film only relaxes about the defect, and isn't melted or annealed with it, so an impurity that was there during growth may be bonded otherwise. The search can move the defect by a bond or more, and to another place at each charge. Our plane-wave PAW DFT code relaxed each charge at fixed volume and spin, first in r²SCAN (500 eV) from distorted starts and from the neighbouring charges' structures, and then in HSE06 (450 eV) from the best of those, at the k-point (¼, ¼, ¼), with Γ too for the band edges. Spin–orbit coupling and zero-point motion are left out. Charged cells have Kumagai and Oba's correction, and vertical levels that of Gake et al., both in our own code, with the film's dielectric constants from perturbation theory in r²SCAN, at Γ in one to three of its cells.", "known_error": "In our tests, mostly on vacancies, H and main-group guests in oxides and nitrides, a site's thermodynamic level in HSE06 moved by 0.05 eV in VASP at the same structures (root mean square), by 0.2 in a cell four times as large, and by 0.2 with 60% more starts, which moved a mean of six sites by 0.1. Most hardly moved, and a few by 1 eV or more. Those starts moved HSE06's vertical levels by 0.4 eV, and formation energies in both HSE06 and r²SCAN by 0.2, apart from two sites in Si₃N₄. Where we compared them, HSE06's gaps of such cells lay from about 1.5 eV under measured ones (SiO₂ and AlN) to about 1 over (Nb₂O₅), so whether a level near an edge is in a real film's gap isn't settled.", "check_against_measurements": "In HSE06, eleven vertical levels in amorphous oxides were 0.9 eV from measured absorption, photoemission and detrapping energies (root mean square), which misses our bar of 0.6, though an absorption also has the attraction that these leave out. The error in a change was 1.2 eV, against 2.1 for predicting none. HSE06's thermodynamic levels in two silicate glasses failed against redox potentials in melts: under 80% of pairs were in order, and changes were worse than predicting none. A melt compensates each charge and these cells don't, and the errors follow the defect's charge, by about 1 eV for each unit.", "definitions": "A level is the Fermi level at which two relaxed charges are equal in energy, whatever barrier lies between them. A vertical level keeps the atoms of its first charge, and has no attraction between electron and hole. Each method's edges are its own highest filled and lowest empty levels of the same cell with nothing added. They can be tail states, and they and the film's own traps can lie on the miscoordinated atoms that a fast quench leaves. U is the level at which a charge gains an electron less that at which it loses one. It is given only at sites where every carrier is on or beside the defect, and the spin on the Mg changes in both steps with no bond between anions made or broken, so its mean needn't be the difference of the mean levels. A carrier counts as spread if under about half of it lies in a sphere of 15 atoms' volume. So small a cell can't hold a shallow, hydrogen-like state. A state with no unpaired electron is spin-restricted. Each method has its own state of each charge, which is the lowest that it found, except that one with a spread carrier has to be 0.7 eV lower to count, and one with a carrier trapped elsewhere 0.5 eV. Charges that weren't tried can be lower, as the film itself can trap further carriers. A bond is any contact within 0.45 Å of the covalent radii's sum that no third atom bridges at over 80°. Formation energies have the Fermi level at the method's own valence edge, and exchange atoms with hcp Mg. They leave out what the glass itself gained, where undoing the defect shows a gain. If the Mg held all the change, its formal valence would be the charge.", "charges_tried": ["+2", "+1", "0"], "sites": 6, "levels": [{"charges": "+2/+1", "above_valence_edge_in_hse06_ev": null, "below_conduction_edge_in_hse06_ev": null, "above_valence_edge_by_site_in_hse06_ev": [null, null, null, null, null, null], "notes_on_hse06": ["At all 6 sites there is no value, as a carrier is spread over the cell at charge +1."]}, {"charges": "+1/0", "above_valence_edge_in_hse06_ev": null, "below_conduction_edge_in_hse06_ev": null, "above_valence_edge_by_site_in_hse06_ev": [null, null, null, null, null, null], "notes_on_hse06": ["At 5 of the 6 sites there is no value, as a carrier is spread over the cell at charge +1 and 0.", "At 1 of the 6 sites there is no value, as a carrier is spread over the cell at charge +1."]}, {"charges": "+2/0", "above_valence_edge_in_hse06_ev": {"mean": 3.12, "sites": 1}, "below_conduction_edge_in_hse06_ev": {"mean": -0.34, "sites": 1}, "above_valence_edge_by_site_in_hse06_ev": [null, null, null, 3.12, null, null], "above_valence_edge_in_r2scan_ev": {"mean": 2.18, "sites": 1}, "notes_on_hse06": ["At 5 of the 6 sites there is no value, as a carrier is spread over the cell at charge 0.", "At 1 of the 6 sites it lies above the conduction edge, so charge 0 is at best metastable.", "At 1 of the 6 sites a carrier lies mainly on the film's atoms beyond the defect's first neighbours at charge 0, in a trap that the film has anyway or that the defect made."]}], "states_in_hse06": [{"charge": "+2", "sites_where_it_is_the_lowest_of_the_charges_tried_somewhere_in_the_gap": 6, "sites_by_unpaired_electrons": {"0": 6}, "bonds_of_the_added_Mg": {"O": {"mean_number": 5.2, "mean_length_angstrom": 2.07}}, "formation_energy_in_r2scan_ev": {"mean": -5.54, "standard_deviation": 0.65, "sites": 6}}, {"charge": "+1", "sites_by_where_its_carriers_lie": {"some spread over the cell": 6}, "sites_where_it_is_the_lowest_of_the_charges_tried_somewhere_in_the_gap": 0}, {"charge": "0", "sites_by_where_its_carriers_lie": {"some spread over the cell": 5, "some trapped elsewhere in the film": 1}, "sites_where_it_is_the_lowest_of_the_charges_tried_somewhere_in_the_gap": 0, "sites_by_unpaired_electrons": {"0": 1}, "bonds_of_the_added_Mg": {"O": {"mean_number": 5.0, "mean_length_angstrom": 2.06}}, "formation_energy_in_r2scan_ev": {"mean": -2.12, "sites": 1}}], "film": {"cells": 6, "atoms_in_a_cell": {"Ga": 15, "In": 15, "O": 60, "Zn": 15}, "atoms_of_all_its_cells_by_number_of_bonds_in_r2scan": {"Ga": {"4": 48, "5": 37, "6": 5}, "In": {"5": 43, "6": 47}, "O": {"2": 1, "3": 147, "4": 210, "5": 2}, "Zn": {"3": 1, "4": 60, "5": 28, "6": 1}}, "density_in_r2scan_rvv10_g_per_cm3": 6.09, "static_dielectric_constant_in_r2scan": 12.78, "electronic_dielectric_constant_in_r2scan": 4.14, "gap_in_hse06_ev": 2.69, "gap_in_r2scan_ev": 1.5, "cells_found_to_trap_one_hole_stably_with_nothing_added_in_hse06": "6 of 6", "level_of_that_hole_above_valence_edge_in_hse06_ev": {"mean": 0.62, "standard_deviation": 0.11, "sites": 6}, "cells_found_to_trap_one_electron_stably_with_nothing_added_in_hse06": "0 of 6"}, "run_times": ["a batch of r²SCAN relaxations in our DFT code, 73 runs (105 to 106 atoms): 16 to 665 s each on 16 vCPUs (AMD EPYC).", "a batch of r²SCAN single points in our DFT code, 6 runs (105 atoms): 10 to 14 s each on 16 vCPUs (AMD EPYC).", "a batch of HSE06 relaxations in our DFT code, 31 runs (105 to 106 atoms): 82 to 980 s each on 16 vCPUs (AMD EPYC).", "a batch of HSE06 single points in our DFT code, 6 runs (105 atoms): 35 to 43 s each on 16 vCPUs (AMD EPYC)."]}